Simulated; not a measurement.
{"formula": "CaCoZnP", "space_group": "P4/nmm", "property": "electric field gradients and quadrupole couplings", "method": {"name": "r²SCAN", "program": "dft", "known_error": "In our tests on 74 crystals, none a known magnet or with a U, 83 quadrupole couplings lay typically 10% from the measured ones, but small ones can be far off, and in four salts with nearly degenerate d orbitals Fe's Mössbauer splittings were mostly 1.6 to 3 times too large."}, "notes": ["The gradients are for atoms at rest. Vzz is the tensor's principal value of largest size. A coupling is the size of eQVzz/h, for the isotope's tabulated quadrupole moment Q (Stone, IAEA, INDC(NDS)-0833, 2021).", "The gradients are those of the magnetic state, whose order, uneven filling of the orbitals or slight distortion can give a site a gradient or an asymmetry that the structure's symmetry forbids. Where it makes a site's atoms differ, the largest is given. An NQR line leaves out the hyperfine field of that order, which would split it.", "The remaining notes are on the crystal's structure and ground state.", "r²SCAN puts the magnetic metals Cr, Fe and Co too low in energy beside many of their compounds, so one that has been made can seem unstable, most of all where that element is among its competing phases.", "r²SCAN can give a metal moments that are too large, or that the real one lacks, and can choose the wrong order."], "caution": "Some of these results are doubtful; see the notes after them.", "values": {"sites": {"Ca": {"Vzz_1e21_V_per_m2": -1.84, "asymmetry": 0.0, "isotope": "43Ca", "quadrupole_coupling_size_MHz": 1.82, "highest_NQR_line_MHz": 0.39}, "Co": {"Vzz_1e21_V_per_m2": -0.89, "asymmetry": 0.0, "Vzz_axis": "along c", "isotope": "59Co", "quadrupole_coupling_size_MHz": 9.02, "highest_NQR_line_MHz": 1.93}, "Zn": {"Vzz_1e21_V_per_m2": 2.5, "asymmetry": 0.0, "isotope": "67Zn", "quadrupole_coupling_size_MHz": 7.38, "highest_NQR_line_MHz": 2.22}, "P": {"Vzz_1e21_V_per_m2": 0.02}}}, "structure": {"origin_choice": 2, "cell": {"a": 3.723, "c": 10.511}, "sites": [["Ca", "2c", 0.25, 0.25, 0.2403], ["Co", "2a", 0.75, 0.25, 0], ["Zn", "2b", 0.75, 0.25, 0.5], ["P", "2c", 0.25, 0.25, 0.8886]], "relaxed_in": "r²SCAN", "starting_structure": "a calculated one from the Alexandria database"}, "ground_state": {"method": "r²SCAN", "program": "dft", "energy_above_hull_meV_per_atom": 140, "magnetic_order": "ferromagnetic", "kind_of_order_is_decided_in_this_method": false}, "notes_on_the_results": {"notes": ["By Löwdin's projections, Co's d orbitals hold 8.01 electrons, and dxy + dx²−y² − (dxz + dyz)/2 − dz² is −0.15, with z along the axis of Vzz. These counts move charge from anions to cations, so they compare only between sites with like neighbours, and to about 0.03 electron. A positive imbalance makes Vzz more positive, but uneven p orbitals, which aren't counted, often outweigh it.", "At Ca, Zn and P, a coarser mesh of k-points may change the gradient by up to a quarter, or by 0.04 × 10²¹ V/m² where it is small.", "At P the asymmetry comes out as 0.00. Only Vzz is given as a value, and it shows only that the gradient is near zero, since in a metal so small a one may be mostly the k-mesh's noise.", "The remaining notes are on the crystal's structure and ground state.", "The magnetic order is undecided, since the lowest states are too close to rank with confidence."]}, "run_times": {"this_property": ["r²SCAN single point with electric field gradients, 2 runs (8 atoms, spin-polarised): 34 s (1,296 k-points) and 44 s (2,704 k-points) on 16 vCPUs (AMD EPYC).", "r²SCAN single point (8 atoms, 800 k-points, spin-polarised): 35 s on 16 vCPUs (Intel Xeon).", "Together these used 30 vCPU-minutes."]}}